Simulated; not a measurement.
{"formula": "NaCuThSe3", "space_group": "Cmcm", "property": "refractive index and optical absorption", "method": {"name": "r²SCAN+rVV10 by independent particles, moved to HSE06's gap, without excitons, local fields, phonons or spin–orbit coupling", "program": "dft", "known_error": "In our tests on 54 crystals with direct gaps over 1.2 eV, it missed the refractive index measured below the gap by 3% on average, while Abbe numbers were about a quarter too high, and absorption near the edge was often only half the measured."}, "notes": ["The onsets share the error of HSE06's gap. In our tests on 80 compounds of Cu or Ag, HSE06 missed the measured gap by 0.35 eV on average, and was usually too narrow.", "Coordinates of k are in the reciprocal axes of the conventional cell.", "The remaining notes are on the crystal's structure and ground state.", "r²SCAN+rVV10 puts Cu's and Ag's filled d levels too high, so such a compound's gap is typically 0.6 to 1.1 eV too narrow, and can close."], "structure": {"cell": {"a": 4.124, "b": 13.256, "c": 10.876}, "sites": [["Na", "4c", 0, 0.2463, 0.25], ["Cu", "4c", 0, 0.526, 0.25], ["Th", "4a", 0, 0, 0], ["Se", "4c", 0, 0.9176, 0.25], ["Se", "8f", 0, 0.3596, 0.5756]], "relaxed_in": "r²SCAN+rVV10", "starting_structure": "a calculated one from the Alexandria database"}, "values": {"refractive_index_at_long_wavelengths": 2.56, "electronic_permittivity": 6.55, "refractive_index_at_589_nm": 2.78, "refractive_index_at_589_nm_by_polarisation": {"along a": 2.84, "along b": 2.63, "along c": 2.85}, "birefringence_at_long_wavelengths": 0.178, "birefringence_at_589_nm": 0.223, "abbe_number": null, "onset_of_direct_absorption_at_1_per_μm_eV": 2.71, "onset_above_band_gap_eV": 0.37, "onset_of_direct_absorption_at_10_per_μm_eV": 3.37, "direct_absorption_at_589_nm_per_μm": 0, "efficiency_of_an_ideal_solar_cell_0.5_μm_thick_by_direct_absorption_percent": 7.8}, "ground_state": {"method": "r²SCAN+rVV10", "program": "dft", "energy_above_hull_meV_per_atom": 2, "magnetic_order": "none"}, "notes_on_the_results": {"notes": ["Every transition is moved up by 0.56 eV, which makes the least direct gap 2.40 eV, as in HSE06. The band gap in HSE06 is 2.34 eV, and without phonons nothing is absorbed between the two.", "The transition across r²SCAN+rVV10's least direct gap, at the zone-boundary point k = (0, 1, 0), is weak: its Kane energy 2|p|²/m is 0.04 eV, as a mean over polarisations (0.11 along a, 0.00 along b and 0.00 along c). The first transition at that point whose mean Kane energy is 1 eV or more lies 0.83 eV higher.", "Direct absorption that is under 1 per μm, but can still matter in a thick piece, begins at the least direct gap of 2.40 eV.", "Some polarisation reaches 1 per μm at 2.70 eV, and at 3.05 eV all of them do, a spread of 0.35 eV. By axis, it is first reached at 3.05 eV along a, 2.70 eV along b and 2.77 eV along c.", "Up to 9 eV, the mean ε₂, smoothed by 0.1 eV, has peaks of 10 at 4.0 eV and 7.4 at 7.3 eV.", "The mean index rises by 0.2248 from 656 to 486 nm, for an Abbe number of 7.9, which doesn't count, since the crystal absorbs at or near those wavelengths.", "Sunlight (AM1.5G) offers 8.4 mA/cm² above the band gap of 2.34 eV, of which a film 500 nm thick on a mirror, with no reflection at its front, absorbs 4.2 by direct transitions. With only the radiative loss of a perfect absorber with that gap, a film's efficiency would be 7.8%.", "Spin–orbit coupling, which is left out, narrows the band gap by 0.07 eV, but hardly changes the least direct one."]}, "run_times": {"this_property": ["HSE06 single point with band energies (12 atoms, 48 k-points, bands at 1 k-point): 19 s on 16 vCPUs (AMD EPYC).", "r²SCAN+rVV10 single point with independent-particle optics (12 atoms, 81 k-points, 167 bands, k·p interpolation between the k-points): 3.3 min on 4 vCPUs (Intel Xeon).", "r²SCAN+rVV10 single point with independent-particle optics (12 atoms, 81 k-points, 1 k-point for the optics, 46 empty bands): 72 s on 4 vCPUs (Intel Xeon).", "Together these used 23 vCPU-minutes."]}}